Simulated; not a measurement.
{"formula": "KPtNpS3", "space_group": "Cmcm", "property": "Bader charges", "method": {"name": "r²SCAN, with Bader's analysis of the density", "program": "our DFT code", "known_error": "In our tests on over 100 crystals, our DFT code's and VASP's mean charges of an element differed by 0.01 e in the median, and by about 0.3 e at most, in perchlorates, where our DFT code's match a calculation with all the electrons."}, "notes": ["Sites are numbered by element in the order of the structure's list, and are given only where an element's atoms differ by 0.05 e or more.", "A Bader charge is not an oxidation state: in a salt it's usually smaller, and in an alloy it also counts how the atoms share the space.", "Our own script averages the atoms' charges, and gives any maximum of the density on a bond between two like atoms of a non-metal or metalloid to those atoms.", "Electrons between the atoms, as in an electride, count as an atom's unless the density has a maximum there.", "The values leave out spin–orbit coupling.", "The remaining notes are on the crystal's structure and ground state.", "A partly filled 5f shell has several states in r²SCAN, and a calculation can end in one that is up to 0.1 eV per atom above the lowest, with another gap and another ranking of the magnetic orders.", "The ground state's moments on neptunium are the spins alone, without the orbital moments that spin–orbit coupling brings. The real moments on neptunium, and their order, may be quite different, or they may vanish.", "r²SCAN puts the filled 5f levels of neptunium too high and the empty ones too low, which can close a gap.", "r²SCAN can give a metal moments that are too large, or that the real one lacks, and can choose the wrong order."], "caution": "The crystal's structure or ground state is in some doubt; see the notes after the results.", "values": {"mean_charges_e": {"K": 0.84, "Pt": -0.12, "Np": 1.93, "S": -0.88}, "charges_of_unlike_sites_e": {"S1": -0.72, "S2": -0.97}, "mean_basin_volumes_Å3": {"K": 21.0, "Pt": 21.1, "Np": 18.4, "S": 27.5}}, "structure": {"cell": {"a": 3.83, "b": 14.435, "c": 10.339}, "sites": [["K", "4c", 0, 0.2527, 0.25], ["Pt", "4c", 0, 0.5302, 0.25], ["Np", "4a", 0, 0, 0], ["S", "4c", 0, 0.9342, 0.25], ["S", "8f", 0, 0.3718, 0.5575]], "relaxed_in": "r²SCAN", "starting_structure": "a calculated one from the Alexandria database"}, "ground_state": {"method": "r²SCAN", "program": "our DFT code", "energy_above_hull_meV_per_atom": 120, "magnetic_order": "antiferromagnetic", "kind_of_order_is_decided_in_this_method": false}, "notes_on_the_results": {"notes": ["The remaining notes are on the crystal's structure and ground state.", "The magnetic order is undecided, since the lowest states are too close to rank with confidence.", "Spin–orbit coupling takes the ground state's density of states at the Fermi level from 0.31 to 0.46 per eV per atom."]}, "run_times": {"this_property": ["Our DFT code, r²SCAN single point with Bader charges (24 atoms, 216 k-points, spin-polarised): 4.0 min on 16 vCPUs (Intel Xeon)."]}}